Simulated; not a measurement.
{"property": "adsorption energy", "adsorbate": "H2O2", "adsorbate_name": "hydrogen peroxide", "adsorbate_formula": "H2O2", "surface": "bare β-Ga₂O₃(010)", "series": ["Adsorption of oxidants on bare β-Ga₂O₃(010), changing the oxidant", "Adsorption of H2O2 on bare oxides, changing the oxide", "Adsorption of H2O2 on β-Ga₂O₃(010), changing how the surface is ended"], "definition": "The energy of the slab with one adsorbate, less those of the relaxed clean slab and the free adsorbate, so that a negative one means binding. It has no zero-point, thermal or spin–orbit term.", "method": "Plane-wave PAW DFT, with a dipole correction and Gaussian smearing of 0.01 eV, extrapolated to none. r²SCAN+rVV10 relaxed the slabs at a cutoff of 570 eV with the Γ point. rev-vdW-DF2, RPBE-D3, HSE06-D3 and ωB97M-V are self-consistent single points on those structures, at 510 eV (570 for ωB97M-V). D3 is the dftd3 library's, with zero damping for RPBE and Becke–Johnson damping for HSE06. The free adsorbate is in a box, at Γ. The DFT code's cutoffs are the middle of a smooth edge, and its single points have its search for lower electronic states. The slab's runs have no spin, and that with the adsorbate was tested for a magnetic state.", "slab": "The slab was cut from the bulk crystal, with 6 planes, of which the lowest 2 are held. Its back is bare and relaxed. Its cell has 48 Ga and 72 O, and one adsorbate on one side, which is 0.73 per nm².", "search": "The learned potential PET-MAD with D3 proposed poses from 80 starts and 48 further moves, and a second search proposed other sites for a product. DFT took a few steps in 9 trials, and went on to relax 3. The search was for the whole molecule, and didn't look for its reactions, whose products may lie much lower. Starts were put in contact, so a barrier may lie between the gas and a structure here.", "known_errors": "Against 25 measured energies of small molecules on bare MgO, TiO₂ and ZnO, r²SCAN+rVV10 passed our check. It missed them by 0.12 eV on average (20% of their mean), always binding too strongly, and changes between like cases by 0.08 eV (23%). The other methods' errors in the energies were 9% in rev-vdW-DF2, 17% in RPBE-D3, 24% in HSE06-D3 and 19% in ωB97M-V. In 76 adsorptions of molecules on silicon and, less often, its oxide and nitride, mostly weak ones, the mean differences from our values corrected to CCSD(T) were 8% (0.05 eV) for r²SCAN+rVV10, 10% for rev-vdW-DF2, 12% for ωB97M-V, 15% for RPBE-D3 and 17% for HSE06-D3. In 70 random cases, two searches that were at least as thorough as this one differed by over 0.05 eV in five (by up to 1.2 eV, or about 50%), and in a sixth only one of them found a minimum with the molecule whole. So a lower structure is missed in a few per cent or more. In 25 cases, 1.3 to 2 times the area moved the energy by 0.02 eV on average (1%), and 0.19 at most. In 27 cases on nine crystalline faces, a slab half as thick again moved it by 0.01 eV on average (1%) and 0.08 at most, but on rutile TiO₂(110) the thickness moved it by up to 0.3 eV (12%).", "notes": ["The energies here count from a higher, metastable form."], "adsorption_energy_eV": {"r²SCAN+rVV10": -2.41, "rev-vdW-DF2": -2.13, "RPBE-D3": -1.84, "HSE06-D3": -2.15, "ωB97M-V": -2.27}, "agreement": "The 5 functionals agree on the sign. They span 0.57 eV, or 24% of r²SCAN+rVV10's value.", "lower_product_from_another_start": {"about": "So in r²SCAN+rVV10 the whole adsorbate is at best metastable. The barrier to this wasn't calculated and may be high, and other products may lie lower.", "binding": "It is split into O2 (bonded to the surface's Ga) and 2 × H (bonded to the surface's O). Within the adsorbate 2 O–H bonds opened.", "energy_from_the_same_zero_eV": {"r²SCAN+rVV10": -3.4, "rev-vdW-DF2": -3.06, "RPBE-D3": -2.8, "HSE06-D3": -3.21, "ωB97M-V": -3.33}}, "log10_of_the_desorption_rate_per_s": {"about": "Only an estimate, which takes the binding energy for the barrier. Its prefactor of 1e15 per second is assumed, and could be off by two or three powers of ten. Each 0.1 eV of error in the energy is about another, and r²SCAN+rVV10 mostly binds too strongly, so the true rate is probably higher, and may lie outside the range. A reaction may come first.", "150 °C": {"r²SCAN+rVV10": -14, "range_over_the_functionals": [-14, -7]}, "300 °C": {"r²SCAN+rVV10": -6, "range_over_the_functionals": [-6, -1]}}, "in_r²SCAN+rVV10": {"geometry": {"about": "A bond here is a distance within 0.4 Å of the sum of two covalent radii, or 0.3 Å with H.", "binding": "2 of its O are each bonded to 1 Ga of the surface. It donates 2 hydrogen bonds.", "bonds_to_the_surface": {"adsorbate O (which had bonds to 1 H and 1 O) to surface Ga (which had bonds to 3 O)": {"ang": [2.07, 2.07], "bond_index_ICOBI": [0.36, 0.36]}}, "hydrogen_bonds_ang": [{"adsorbate O–H···O": 1.64}, {"adsorbate O–H···O": 1.66}], "height_of_its_lowest_O_over_the_outermost_O_ang": 1.25, "its_most_changed_bonds_free_and_adsorbed_ang": {"O–H": [[0.965, 1.027], [0.966, 1.025]], "O–O": [[1.451, 1.474]]}, "largest_move_in_the_slab_but_for_H_ang": {"Ga": 0.32}, "shortest_distance_to_its_periodic_images_ang": 9.79}, "parts_of_the_energy_eV": {"straining_the_slab": 0.41, "straining_the_adsorbate": 0.19, "joining_the_two_in_those_shapes": -3.01}, "rVV10's_term_within_the_whole_eV": -0.21, "bader_charges_e": {"net_on_the_adsorbate's_atoms": 0.03, "at_its_closest_bonds_before_and_after": {"adsorbate O (which had bonds to 1 H and 1 O)": [-0.57, -0.65], "surface Ga (which had bonds to 3 O)": [1.85, 1.91]}}, "dipole_of_the_free_adsorbate_debye": 1.75, "shift_of_the_vacuum_level_on_adsorption_eV": -0.11, "vibrations": {"about": "Harmonic and unscaled. The slab is fixed but for atoms bonded to the adsorbate (unless 6.5 or more times as heavy as their partner), so some modes are partly the slab's. The zero-point change is with all of it fixed. The adsorbed list has only modes with over 12% of their kinetic energy on the adsorbate. Modes against the surface are rough, and those under 100 cm⁻¹ aren't listed.", "free_per_cm": [3758, 3757, 1439, 1333, 942, 377], "adsorbed_per_cm": [2750, 2672, 1471, 1307, 1033, 1020, 855, 435, 363, 301, 232, 226, 198, 157], "change_of_zero_point_energy_on_adsorption_eV": 0.06}, "structure": {"about": "In Å, from the slab's nearest atom, with z along the outward normal.", "cell_ang": [[11.595, 0.0, 0.0], [-2.913, 11.854, 0.0], [0.0, 0.0, 25.0]], "adsorbate": ["O 0.70 2.13 1.25", "O -0.75 2.35 1.25", "H 0.74 1.16 0.90", "H -0.79 3.32 0.91"], "nearest_atoms_of_the_slab": ["O 0.00 0.00 0.00", "O -0.05 4.48 0.00", "Ga 1.46 3.43 -0.18", "Ga -1.51 1.06 -0.18", "O -2.67 4.07 0.01", "O 2.62 0.42 0.01", "Ga 1.56 0.36 -1.55", "Ga -1.60 4.12 -1.54", "O -1.35 2.20 -1.61", "O 1.31 2.28 -1.62", "O -3.09 0.36 0.02", "O 3.05 4.12 0.02", "Ga -0.08 -1.83 -0.40", "Ga 0.04 6.32 -0.40", "Ga -4.32 3.69 -0.36", "Ga 4.28 0.80 -0.36", "O 1.37 -1.60 -1.64", "O -1.41 6.09 -1.64"]}}, "orbital_levels_from_the_vacuum_eV": {"about": "A thin slab's edges differ from a thick crystal's, and may be those of either face. An empty level within 1.2 eV of the vacuum is left out.", "r²SCAN+rVV10": {"clean_slab_over_the_whole_zone": {"highest_filled": -6.41, "lowest_empty": -4.49}, "free_adsorbate": {"highest_filled": -6.84}, "with_the_adsorbate_on_the_mesh": {"highest_filled": -6.3, "lowest_empty": -4.34, "shares_of_those_on_the_adsorbate": [0.0, 0.01]}}, "HSE06": {"clean_slab_over_the_whole_zone": {"highest_filled": -7.19, "lowest_empty": -4.08}, "free_adsorbate": {"highest_filled": -7.98}, "with_the_adsorbate_on_the_mesh": {"highest_filled": -7.08, "lowest_empty": -3.94, "shares_of_those_on_the_adsorbate": [0.0, 0.01]}}}, "runs_below": "They are those on the slab with its adsorbate, and any that ran out of memory. The references' had like inputs, and are left out with their warnings. The first steps were stopped after six on purpose, which the DFT code can call a failure.", "run_times": ["search for poses with the learned potential PET-MAD-S 1.6.0 and D3 (124 atoms): 1,072 s on 16 vCPUs (AMD EPYC).", "r²SCAN+rVV10 first steps from several poses in the DFT code, 3 runs (124 atoms): 62 to 725 s each on 8 vCPUs (AMD EPYC, Intel Xeon).", "r²SCAN+rVV10 relaxation, 3 runs (124 atoms): 39 to 101 s each on 8 vCPUs (AMD EPYC).", "relaxations with a learned potential, and not DFT (124 atoms): 33 s on one shared H100.", "r²SCAN+rVV10 forces at displaced structures, for vibrations, in the DFT code (124 atoms): 1,847 s on 8 vCPUs (Intel Xeon).", "r²SCAN+rVV10 single point, 2 runs (124 atoms): 143 to 153 s each on 8 vCPUs (AMD EPYC).", "rev-vdW-DF2 and RPBE single points, 2 runs (124 atoms): 38 to 53 s each on 8 vCPUs (AMD EPYC).", "HSE06 single point, 2 runs (124 atoms): 411 to 739 s each on 8 vCPUs (Intel Xeon).", "ωB97M-V single point, 2 runs (124 atoms): 1,498 to 3,920 s each on 8 vCPUs (AMD EPYC, Intel Xeon)."]}